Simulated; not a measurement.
{"formula": "Ag2HgSiTe2Se2", "space_group": "C2", "property": "phonon spectrum", "method": {"name": "harmonic phonons by finite displacements in r²SCAN+rVV10", "program": "The DFT code for the forces and phonopy 4.13 for the dynamical matrices, with our own scripts for the force constants, their interpolation and the sums", "known_error": "In our tests of r²SCAN on insulators without moments, the highest optical frequency at Γ, without any longitudinal shift, was typically 1.3% from the measured one (91 crystals) and the entropy at 298 K 1.2% (62), with nine in ten within about 6 and 4%, but one soft polar mode was 30% too low. Those tests had phonopy's usual interpolation, and not this one, which hasn't been tested against measurement. It's least sure for the softest sound waves, which it can make too stiff or too soft, and so for the displacements, above all in layers, chains or molecules."}, "notes": ["The force constants are from frozen waves at 6 distinct wavevectors, on a superlattice that is at least 12 Å across. One further wave was calculated apart, and the interpolation doesn't use it.", "The LO–TO splitting is from Born charges and ε∞ found by perturbation theory with r²SCAN.", "The optical frequencies at Γ are without the shift of the longitudinal modes.", "The sums over the modes are given whether or not the crystal survives to each temperature, and leave out anharmonicity and thermal expansion.", "An instability between the calculated wavevectors could be missed, as could a weak one to a uniform strain.", "The Debye temperature is that of a Debye spectrum with the same mean frequency, and can lie far from the usual one, which rests on the sound waves.", "Wavevectors q are in the reciprocal axes of the conventional cell.", "The values leave out spin–orbit coupling.", "The remaining notes are on the crystal's structure and ground state.", "r²SCAN+rVV10 puts Cu's and Ag's filled d levels too high, so such a compound's gap is typically 0.6 to 1.1 eV too narrow, and can close.", "With spin–orbit coupling a gap in r²SCAN+rVV10 is usually too narrow, so it needn't be nearer the real one than the gap without."], "structure": {"cell": {"a": 13.377, "b": 6.056, "c": 6.024, "beta": 115.11}, "sites": [["Ag", "4c", 0.2454, 0, 0.292], ["Hg", "2a", 0, 0.609, 0], ["Si", "2b", 0, 0.0854, 0.5], ["Te", "4c", 0.1346, 0.8299, 0.8264], ["Se", "4c", 0.1062, 0.2772, 0.3553]], "relaxed_in": "r²SCAN+rVV10", "starting_structure": "a calculated one from the Open Quantum Materials Database"}, "values": {"has_imaginary_modes": false, "highest_frequency_cm-1": 424, "optical_frequencies_at_gamma_cm-1": [20, 24, 38, 40, 56, 59, 92, 102, 107, 127, 130, 137, 146, 151, 155, 166, 179, 185, 326, 355, 413], "highest_longitudinal_frequency_at_gamma_cm-1": 424, "frequencies_at_zone_boundary_cm-1": {"q = (1, 0, 1/2)": [13, 23, 27, 34, 35, 44, 54, 59, 73, 100, 102, 108, 118, 134, 137, 137, 155, 158, 162, 177, 186, 324, 361, 416], "q = (1, 0, 0)": [14, 19, 25, 25, 30, 36, 54, 56, 77, 92, 100, 112, 124, 127, 142, 142, 149, 156, 164, 174, 188, 331, 362, 420], "q = (0, 0, 1/2)": [16, 19, 24, 32, 36, 48, 52, 59, 68, 97, 102, 105, 123, 124, 141, 142, 154, 157, 170, 174, 185, 333, 363, 413], "q = (1/2, 1/2, 0)": [16, 25, 27, 32, 34, 43, 55, 59, 74, 96, 102, 107, 126, 129, 134, 136, 156, 160, 167, 173, 186, 326, 367, 412], "q = (1/2, 1/2, 1/2)": [19, 24, 25, 26, 32, 40, 46, 56, 75, 97, 104, 113, 117, 132, 136, 139, 150, 155, 168, 174, 189, 334, 366, 424]}, "dispersion_cm-1": {"(ζ, 0, 0)": {"ζ = 0": [0, 0, 0, 21, 24, 38, 41, 57, 59, 92, 103, 108, 127, 129, 137, 146, 153, 155, 169, 179, 185, 328, 355, 418], "ζ = 1/4*": [9, 10, 14, 22, 28, 36, 42, 57, 59, 93, 104, 108, 127, 130, 137, 146, 152, 155, 167, 178, 185, 328, 356, 418], "ζ = 1/2*": [16, 17, 19, 25, 29, 34, 50, 58, 59, 94, 104, 108, 126, 129, 138, 146, 150, 155, 165, 177, 186, 329, 358, 419], "ζ = 3/4*": [16, 18, 24, 26, 28, 35, 53, 57, 69, 94, 101, 111, 125, 128, 140, 144, 149, 156, 164, 175, 187, 331, 361, 419], "ζ = 1": [14, 19, 25, 25, 30, 36, 54, 56, 77, 92, 100, 112, 124, 127, 142, 142, 149, 156, 164, 174, 188, 331, 362, 420]}, "(0, ζ, 0)": {"ζ = 0": [0, 0, 0, 20, 26, 40, 40, 56, 60, 102, 103, 107, 127, 130, 137, 146, 151, 157, 166, 180, 185, 326, 368, 413], "ζ = 1/4*": [13, 19, 25, 26, 36, 40, 46, 57, 60, 100, 103, 106, 127, 128, 136, 139, 156, 159, 166, 176, 186, 325, 368, 412], "ζ = 1/2*": [14, 25, 28, 30, 37, 41, 58, 58, 72, 97, 101, 107, 127, 128, 135, 135, 157, 159, 169, 170, 186, 326, 368, 412], "ζ = 3/4*": [15, 23, 26, 29, 32, 38, 56, 58, 77, 96, 100, 111, 126, 128, 138, 140, 153, 156, 166, 172, 187, 329, 365, 416], "ζ = 1": [14, 19, 25, 25, 30, 36, 54, 56, 77, 92, 100, 112, 124, 127, 142, 142, 149, 156, 164, 174, 188, 331, 362, 420]}, "(0, 0, ζ)": {"ζ = 0": [0, 0, 0, 22, 24, 38, 41, 56, 59, 92, 104, 113, 127, 129, 137, 146, 151, 155, 169, 179, 185, 336, 355, 415], "ζ = 1/8*": [9, 11, 18, 24, 28, 37, 42, 55, 60, 92, 103, 112, 126, 130, 137, 145, 150, 157, 169, 178, 185, 335, 356, 414], "ζ = 1/4*": [15, 19, 24, 25, 34, 41, 49, 56, 62, 94, 101, 110, 123, 130, 138, 144, 151, 158, 169, 176, 185, 334, 359, 414], "ζ = 3/8*": [17, 18, 24, 30, 36, 45, 52, 59, 66, 95, 101, 107, 122, 127, 140, 143, 153, 157, 170, 175, 185, 333, 362, 413], "ζ = 1/2": [16, 19, 24, 32, 36, 48, 52, 59, 68, 97, 102, 105, 123, 124, 141, 142, 154, 157, 170, 174, 185, 333, 363, 413]}}, "density_of_states": {"bin_width_cm-1": 25, "percent_of_modes": [10, 17, 10, 5, 11, 14, 14, 6, 0, 0, 0, 0, 0, 4, 4, 0, 4]}, "mean_frequency_cm-1": 130, "mean_frequency_by_element_cm-1": {"Ag": 75, "Hg": 53, "Si": 329, "Te": 110, "Se": 145}, "debye_temperature_of_the_mean_frequency_K": 250, "widest_gap_cm-1": 135, "branch_groups": [{"branches": 9, "range_cm-1": [0, 77], "kinetic_energy_percent": {"Ag": 44, "Hg": 26, "Te": 18, "Se": 11}}, {"branches": 12, "range_cm-1": [92, 189], "kinetic_energy_percent": {"Se": 39, "Te": 36, "Ag": 17}}, {"branches": 1, "range_cm-1": [324, 336], "kinetic_energy_percent": {"Si": 89}}, {"branches": 1, "range_cm-1": [355, 368], "kinetic_energy_percent": {"Si": 83, "Se": 13}}, {"branches": 1, "range_cm-1": [412, 424], "kinetic_energy_percent": {"Si": 84, "Se": 16}}], "zero_point_energy_meV_per_atom": 24.3, "vibrational_free_energy_meV_per_atom": {"50 K": 22, "100 K": 13, "200 K": -18, "298 K": -60, "600 K": -233, "1000 K": -521}, "vibrational_entropy_J_per_K_mol_atoms": {"50 K": 11.4, "100 K": 22.1, "200 K": 36.5, "298 K": 45.7, "600 K": 62.7, "1000 K": 75.3}, "isochoric_heat_capacity_J_per_K_mol_atoms": {"50 K": 12.3, "100 K": 18.5, "200 K": 22.5, "298 K": 23.7, "600 K": 24.6, "1000 K": 24.8}, "isochoric_specific_heat_at_298_K_J_per_g_K": 0.221, "mean_on_site_force_constant_N_per_m": {"Ag": 52, "Hg": 57, "Si": 197, "Te": 116, "Se": 124}, "rms_displacement_along_one_axis_at_298_K_Å": {"Ag": 0.223, "Hg": 0.208, "Si": 0.116, "Te": 0.155, "Se": 0.144}, "rms_displacement_along_one_axis_at_0_K_Å": {"Ag": 0.059, "Hg": 0.051, "Si": 0.051, "Te": 0.044, "Se": 0.047}, "rms_displacement_by_axis_at_298_K_Å": {"Ag": {"a": 0.222, "b": 0.237, "c": 0.215}, "Hg": {"a": 0.195, "b": 0.199, "c": 0.195}, "Si": {"a": 0.117, "b": 0.114, "c": 0.117}, "Te": {"a": 0.15, "b": 0.159, "c": 0.168}, "Se": {"a": 0.14, "b": 0.142, "c": 0.138}}}, "ground_state": {"method": "r²SCAN+rVV10", "program": "dft", "energy_above_hull_meV_per_atom": 67, "magnetic_order": "none"}, "notes_on_the_results": {"notes": ["For the interpolation, each force constant, apart from the dipoles' part, which is summed by Ewald's method, is shared among its pair's periodic images, with weights that fall as the seventh power of their distance, and the shares are then adjusted to meet Born and Huang's conditions of rotational invariance and zero stress. That leaves the modes at the superlattice's own wavevectors as they were calculated.", "Calculated apart, the lowest mode is 14 cm⁻¹ at q = (1/3, 0, 0), where the interpolation gives 12.", "The zone's boundary is listed only where a wave doubles the cell. The softest mode there has 37% of its kinetic energy on Hg, 35% on Ag and 22% on Te.", "The dispersion's lines are in the reciprocal axes of the conventional cell, and run from Γ up to the wave that doubles the primitive cell. A point with * is interpolated, which is least sure for the lowest branches, and can make a real mode imaginary, or an imaginary one real. At ζ = 0 the longitudinal modes have their shift for that direction."]}, "run_times": {"this_property": ["r²SCAN+rVV10 single point, 127 runs: from 15 s (8 atoms, 256 k-points) to 3.0 min (48 atoms, 48 k-points) on 16 vCPUs, summing to 88 min.", "r²SCAN DFPT permittivity and Born charges with their ground state (8 atoms, 200 k-points, further k-points of its own for the field's response): 8 s on one H100 GPU.", "phonopy, phonon spectrum and thermal properties from given force constants (8 atoms): 3 s on 4 vCPUs (AMD EPYC).", "phonopy, phonon spectrum and thermal properties from given force constants (8 atoms): 11 s on 1 vCPU (Intel Xeon).", "phonopy, phonon density of states from given force constants (8 atoms): 4 s on 1 vCPU (Intel Xeon).", "phonopy, phonon dispersion from given force constants (8 atoms): 1 s on 1 vCPU (Intel Xeon).", "Together these used 24 vCPU-hours and 8 s of an H100."]}}